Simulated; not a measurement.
{"formula": "Zr3GeO", "space_group": "Cmcm", "property": "pair of antisites", "of": {"defect": "Ge and Zr on each other's sites", "charge": 0}, "method": {"name": "r²SCAN supercell, relaxed in a fixed cell", "program": "dft", "known_error": "It wasn't checked against measurement; in our tests larger cells changed it by up to 0.52 eV, and may change it by more where the two atoms aren't neighbours or leave their sites."}, "notes": ["Two nearby atoms of unlike elements, from among Ge and Zr, were exchanged in a supercell of 60 atoms that repeats every 10.6 Å, and all atoms were relaxed in the fixed cell.", "An element's sites are numbered in the order in which the structure lists them."], "values": {"energy_to_exchange_two_nearby_atoms_eV": 4.7}, "structure": {"cell": {"a": 3.544, "b": 11.077, "c": 8.553}, "sites": [["Zr", "4c", 0, 0.0577, 0.25], ["Zr", "8f", 0, 0.3637, 0.0536], ["Ge", "4c", 0, 0.7462, 0.25], ["O", "4a", 0, 0, 0]], "relaxed_in": "r²SCAN", "starting_structure": "a calculated one from the Open Quantum Materials Database"}, "ground_state": {"method": "r²SCAN", "program": "dft", "energy_above_hull_meV_per_atom": 27, "magnetic_order": "none"}, "notes_on_the_results": {"notes": ["The cheapest pair is Ge–Zr1 (2.74 Å), whose exchange takes 4.70 eV.", "The mean distance to the atoms that were nearest to each site goes from 2.78 to 2.95 Å with Zr on Ge's site (1 Ge and 7 Zr, which end at 2.64 to 3.31 Å) and from 2.23 to 2.73 Å with Ge on Zr1's site (2 O). Those atoms are each site's nearest before the swap, and needn't be so afterwards. The distances that shorten by 0.4 Å or more, to under 3.6 Å, are 1 Ge–Zr from 3.54 to 2.75 Å, 2 Ge–Zr from 3.25 to 2.76 Å, 2 Ge–Zr from 3.26 to 2.86 Å, 1 Ge–Zr from 3.54 to 2.91 Å and 2 Ge–O from 4.19 to 3.47 Å. In all, 1 Ge and 1 Zr move by 0.8 to 0.9 Å.", "A learned potential (PET-OMat) gave DFT its first guesses, and found no other low minimum by pushing the atoms around this pair, leaving aside any in which it goes back. Also relaxed: Ge–Zr2 (2.77 Å), 0.04 eV higher; Ge–Zr2 (2.87 Å), 0.46 eV higher. Part of that comparison is only on the relaxation's coarser k-points."]}, "run_times": {"this_property": ["The learned potential PET-OMat, relaxations of a supercell with an antisite pair (60 atoms, 3 defect positions): 41 s on 16 vCPUs (AMD EPYC).", "r²SCAN relaxation in a fixed cell, 4 runs (60 atoms, 16 k-points): from 43 s (5 steps) to 70 s (6 steps) on 16 vCPUs (AMD EPYC), summing to 3.4 min.", "r²SCAN single point, 9 runs: from 12 s (10 atoms, 864 k-points) to 5.2 min (60 atoms, 144 k-points) on 16 vCPUs (AMD EPYC), summing to 17 min.", "r²SCAN single point (10 atoms, 96 k-points): 10 s on 4 vCPUs (AMD EPYC).", "Together these used 5.6 vCPU-hours.", "Its runs, timed or not, include those on the perfect crystal."]}}